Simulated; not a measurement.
{"formula": "Ag5Sc2F12", "space_group": "C2/m", "property": "orbital make-up of the electronic states", "method": {"name": "r²SCAN, with Löwdin's projections of the states", "program": "our DFT code", "known_error": "In our tests on 61 crystals, our DFT code and VASP agreed within 0.05 eV on a centre and 1 point on a share nine times in ten, but another choice of orbitals often changes a share by 10 to 60% of itself, and typically moves a centre by 0.1 eV, or by 0.3 for an early metal's d and 0.7 for a metal's p."}, "notes": ["Our DFT code projects the states on free atoms' orbitals, made orthogonal by Löwdin's method, and our own script averages over energy, so counts and shares are approximate.", "A shell's centre is the mean energy of the middle 80% of its filled states, over all its element's atoms, and its marks are the means around their 10% and 90% points. Its count includes its share of the bonds, so a formally empty shell has one too.", "What a shell has below the lowest energy that is counted, as in the 2s bands of N, O and F, is left out, so its count can be short.", "Energies are from the valence-band top, and states are counted down to −12 eV. A shell may have gaps between its marks, so its centre is a mean and needn't be a level. Weight in a distant band can pull a mark far out, and the centre too.", "The shares of the highest filled and the lowest empty state are means over any states that are degenerate with them. Those within 0.3 eV can differ, since a flatter band nearby can outweigh that state.", "The rest of the states lies in shells that aren't named, such as most elements' outer s, or in no orbital, as between the atoms. Most metals' empty p shells aren't projected on, so their neighbours' counts and shares take in part of that weight.", "The d shell of Sc is wide enough to take in part of the neighbours' states, so its weight in the filled states can be too high.", "The remaining notes are on the crystal's structure and ground state.", "r²SCAN can choose the wrong magnetic order, or give one to a crystal that really has none."], "caution": "The crystal's structure or ground state is in some doubt; see the notes after the results.", "structure": {"cell": {"a": 12.115, "b": 7.464, "c": 6.609, "beta": 119.98}, "sites": [["Ag", "2a", 0, 0, 0], ["Ag", "4i", 0.2674, 0, 0.5384], ["Ag", "4i", 0.3006, 0, 0.983], ["Sc", "4h", 0, 0.2507, 0.5], ["F", "4i", 0.1001, 0, 0.6685], ["F", "4i", 0.4933, 0, 0.6769], ["F", "8j", 0.0664, 0.188, 0.2689], ["F", "8j", 0.1881, 0.3076, 0.716]], "relaxed_in": "r²SCAN", "starting_structure": "a calculated one from the Alexandria database"}, "values": {"filled_shells": {"Ag 4d": {"electrons_per_atom": 9.8, "centre_eV": -1.52, "lower_mark_eV": -4.2, "upper_mark_eV": -0.4}, "Sc 3d": {"electrons_per_atom": 1.0, "centre_eV": -4.5, "lower_mark_eV": -5.7, "upper_mark_eV": -2.3}, "F 2p": {"electrons_per_atom": 5.6, "centre_eV": -3.89, "lower_mark_eV": -5.5, "upper_mark_eV": -2.0}}, "shares_within_0.3_eV_of_the_valence_band_top_percent": {"Ag 4d": 76, "F 2p": 22, "the rest": 1}, "shares_within_0.3_eV_of_the_conduction_band_bottom_percent": {"Ag 4d": 58, "F 2p": 38, "Sc 3d": 1, "the rest": 2}, "shares_of_the_highest_filled_state_percent": {"Ag 4d": 74, "F 2p": 25, "the rest": 1}, "shares_of_the_lowest_empty_state_percent": {"Ag 4d": 59, "F 2p": 37, "Sc 3d": 1, "the rest": 3}}, "ground_state": {"method": "r²SCAN", "program": "our DFT code", "energy_above_hull_meV_per_atom": 58, "magnetic_order": "antiferromagnetic"}, "notes_on_the_results": {"notes": ["The remaining notes are on the crystal's structure and ground state.", "Without a U, the gap in r²SCAN of a compound with moments on an open d shell can be several times too narrow."]}, "run_times": {"this_property": ["Our DFT code, r²SCAN single point with density of states (38 atoms, 5×5×5 k-mesh, 9×9×9 k-mesh for the density of states, spin-polarised): 3.8 min on 16 vCPUs (AMD EPYC)."]}}